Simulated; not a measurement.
{"formula": "TbCoC2", "space_group": "Amm2", "property": "plasma frequency and Fermi velocity", "method": {"name": "r²SCAN", "program": "Our DFT code and BoltzTraP2 26.3.1", "known_error": "In our tests on 28 metals, its plasma frequencies missed the measured ones by 13% in the median and were mostly too high, most of all in the magnets Fe and FeSn, at 1.7 and 2.6 times the measured."}, "notes": ["BoltzTraP2 interpolated the bands from 1694 irreducible k-points. The sums over the Fermi surface are at 300 K, without spin–orbit coupling. The plasma frequency is Drude's, unscreened. All electrons are taken to have one mean free path λ, which isn't calculated. Correlations that make electrons heavier are left out.", "The remaining notes are on the crystal's structure and ground state.", "The crystal lies 9 meV per atom above another structure of this formula, one built by analogy with a form of SmCoC₂, in space group Cc.", "A real form can lie above another if it is made at high pressure or temperature. DFT can also misrank two forms, as r²SCAN puts rutile above anatase, and hcp Co above bcc.", "Tb is calculated as trivalent, with its 4f electrons held in the core, so their moment and levels are left out. Its PAW file is pslibrary's, regenerated with an added f projector that was set by agreement with VASP.", "r²SCAN puts the magnetic metals Cr, Fe and Co too low in energy beside many of their compounds, so one that has been made can seem unstable, most of all where that element is among its competing phases."], "structure": {"cell": {"a": 3.596, "b": 4.472, "c": 5.969}, "sites": [["Tb", "2a", 0, 0, 0], ["Co", "2b", 0.5, 0, 0.3851], ["C", "4e", 0.5, 0.1538, 0.693]], "relaxed_in": "r²SCAN", "starting_structure": "a calculated one from the Materials Project"}, "values": {"plasma_frequency_eV": 2.17, "rms_fermi_velocity_1e5_m_per_s": 2.58, "resistivity_times_mean_free_path_1e-16_ohm_m2": 28.8, "lowest_plasma_frequency_eV": 2.06, "highest_plasma_frequency_eV": 2.34, "resistivity_times_mean_free_path_along_best_axis_1e-16_ohm_m2": 22.8, "resistivity_times_mean_free_path_along_worst_axis_1e-16_ohm_m2": 34.5}, "ground_state": {"method": "r²SCAN", "program": "our DFT code", "energy_above_hull_meV_per_atom": 9, "magnetic_order_without_4f_moments": "none"}, "notes_on_the_results": {"notes": ["The plasma frequency is 2.34 eV along a, 2.11 along c and 2.06 along b, with a root mean square of 2.17. On their own k-mesh, these sums have 0.32 states per eV and atom at the Fermi level.", "The resistivity times λ is 22.8 × 10⁻¹⁶ Ω m² along a, 31.9 along b and 34.5 along c, with a harmonic mean of 28.8."]}, "run_times": {"this_property": ["Our DFT code, r²SCAN single point with band energies, 4 runs (4 atoms, 972 k-points): from 15 s (bands at 256 k-points) to 23 s (bands at 640 k-points) on 4 vCPUs (AMD EPYC), summing to 70 s.", "Our DFT code, r²SCAN single point with band energies (4 atoms, 972 k-points, bands at 1,694 k-points): 11 s on 16 vCPUs (AMD EPYC).", "BoltzTraP2, band interpolation and Boltzmann transport, 3 runs (4 atoms, 2 bands): from 4 s (256 irreducible k-points) to 18 s (1,694 irreducible k-points) on 4 vCPUs (AMD EPYC), summing to 27 s.", "Together these used 9.4 vCPU-minutes."]}}